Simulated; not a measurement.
{"formula": "Al0.25Ti0.75B2", "space_group": "P6/mmm", "property": "random alloy", "of": {"alloy": "Al1-xTixB2", "x": 0.75}, "method": {"name": "r²SCAN on a special quasirandom cell of 60 atoms, at 0 K and without the entropy of mixing", "program": "The DFT code, and icet 4.0 for the arrangement", "known_error": "We have no test on such alloys, and in our tests on eight alloys of two metals, the mixing energy missed the measured or fitted one by 17 meV per atom on average, and by 48 in Cu–Au."}, "notes": ["Neither end member was found to have moments, and the cell was calculated without spin.", "The distances are means over each shared site's 12 nearest atoms."], "structure": {"cell": {"a": 3.009, "c": 3.244}, "sites": [[{"Al": 0.25, "Ti": 0.75}, "1a", 0, 0, 0], ["B", "2d", "1/3", "2/3", 0.5]], "relaxed_in": "r²SCAN", "starting_structure": "one between the relaxed AlB2 and TiB2, both begun in the structure of AlB2, which is a calculated one from the Materials Project"}, "values": {"mixing_energy_meV_per_atom": 22.9, "interaction_parameter_eV_per_shared_site": 0.366, "formation_energy_eV_per_atom": -0.825, "density_g_per_cm3": 4.2, "volume_Å3_per_atom": 8.48, "volume_above_vegards_law_percent": -0.2, "mean_nearest_neighbour_distances_Å": {"Al–B": 2.37, "Ti–B": 2.38}}, "ground_state": {"method": "r²SCAN", "program": "dft", "energy_above_hull_meV_per_atom": 27}, "notes_on_the_results": {"notes": ["Among measured and predicted phases the hull is of TiB2 (P6/mmm), Al23B50 (P-1) and Al, and lies 4 meV per atom below the end members in this structure, from which the mixing energy is taken.", "The mixing energy takes the end members on the cell's own k-points, and would be 22.7 meV per atom with them on their usual meshes. In our tests on small cells of metals, the k-points left errors of up to 4 meV per atom in the mixing energy.", "The structure is the supercell's average, in AlB2's symmetry, and the atoms lie up to 0.04 Å from its sites. A learned potential took the relaxation's first steps, and DFT finished it.", "The formation energy is relative to fcc Al, ω-Ti (lower in r²SCAN than its usual form) and α-rhombohedral B."]}, "run_times": {"this_property": ["r²SCAN single point, 3 runs (3 atoms): from 3 s (1,584 k-points, spin-polarised, light settings) to 5 s (448 k-points, spin-polarised) on 4 vCPUs (Intel Xeon), summing to 12 s.", "r²SCAN relaxation, 2 runs (3 atoms): 5 s (1,764 k-points, 5 steps) and 16 s (9,680 k-points, 7 steps) on 4 vCPUs.", "r²SCAN single point with band energies (3 atoms, 2,028 k-points, bands at 580 k-points): 11 s on 4 vCPUs (AMD EPYC 7R43).", "The learned potential PET-MAD, first guess at the structure, which DFT may not use (3 atoms): 14 s on 4 vCPUs (AMD EPYC).", "r²SCAN single point, 7 runs (3 atoms): from 5 s (448 k-points, spin-polarised) to 34 s (4,320 k-points) on 4 vCPUs (Intel Xeon), summing to 91 s.", "r²SCAN single point (60 atoms, 6×6×6 k-mesh): 2.6 min on 16 vCPUs (Intel Xeon).", "r²SCAN relaxation, 4 runs (3 atoms): from 4 s (9×9×9 k-mesh, 2 steps) to 22 s (10,164 k-points, 7 steps) on 4 vCPUs (Intel Xeon), summing to 39 s.", "r²SCAN relaxation (60 atoms, 96 k-points, 4 steps): 2.8 min on 16 vCPUs (Intel Xeon).", "r²SCAN single point with band energies (3 atoms, 2,028 k-points, bands at 580 k-points): 16 s on 4 vCPUs (Intel Xeon).", "The learned potential PET-MAD, relaxations of the shaken end members, with the choice of their supercell (60 atoms): 43 s on 4 vCPUs (AMD EPYC).", "icet and the learned potential PET-MAD, search for a special quasirandom structure, and its relaxation to start DFT from (60 atoms): 25 s on 4 vCPUs (AMD EPYC).", "Together these used 1.7 vCPU-hours.", "Its runs, timed or not, include those on its pure end members."]}}